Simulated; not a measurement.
{"formula": "LaMgZnAl", "space_group": "F-43m", "property": "orbital make-up of the electronic states", "method": {"name": "r²SCAN, with Löwdin's projections of the states", "program": "our DFT code", "known_error": "In our tests on 61 crystals, our DFT code and VASP agreed within 0.05 eV on a centre and 1 point on a share nine times in ten, but another choice of orbitals often changes a share by 10 to 60% of itself, and typically moves a centre by 0.1 eV, or by 0.3 for an early metal's d and 0.7 for a metal's p."}, "notes": ["Our DFT code projects the states on free atoms' orbitals, made orthogonal by Löwdin's method, and our own script averages over energy, so counts and shares are approximate.", "A shell's centre is the mean energy of the middle 80% of its filled states, over all its element's atoms, and its marks are the means around their 10% and 90% points. Its count includes its share of the bonds, so a formally empty shell has one too.", "In our tests against measurement (in arXiv:1505.05245 and arXiv:2007.11150), r²SCAN put the d states of Zn and Cd 1.6 to 3.2 eV too high.", "Energies are from the Fermi level, and states are counted down to −12 eV, or −17 for La 5d, Zn 3d and Al 3p. A shell may have gaps between its marks, so its centre is a mean and needn't be a level. Weight in a distant band can pull a mark far out, and the centre too.", "Densities of states are of both spins, and are converged to about 5%, except beside narrow peaks and in dips. Those at the Fermi level are averaged over about 0.1 eV, so beside a steep edge they take in its tail.", "The rest of the states lies in shells that aren't named, such as most elements' outer s, or in no orbital, as between the atoms. Most metals' empty p shells aren't projected on, so their neighbours' counts and shares take in part of that weight.", "The d shell of La is wide enough to take in part of the neighbours' states, so its weight in the filled states and at the Fermi level can be too high.", "The f shell of La is empty in the free atom, so its count is mixed in from other states, and its weight in the filled states and at the Fermi level depends much on the projection."], "values": {"filled_shells": {"La 5d": {"electrons_per_atom": 3.1, "centre_eV": -2.41, "lower_mark_eV": -4.9, "upper_mark_eV": -0.6}, "La 4f": {"electrons_per_atom": 0.2, "centre_eV": -1.08, "lower_mark_eV": -3.4, "upper_mark_eV": -0.2}, "Zn 3d": {"electrons_per_atom": 9.9, "centre_eV": -7.55, "lower_mark_eV": -7.6, "upper_mark_eV": -7.5}, "Al 3p": {"electrons_per_atom": 2.5, "centre_eV": -2.01, "lower_mark_eV": -4.6, "upper_mark_eV": -0.6}}, "states_at_the_fermi_level_per_eV_per_atom": 0.3, "mean_states_per_eV_per_atom_in_ranges_from_the_fermi_level": {"−1.5 to 0 eV": 0.4, "−0.3 to 0 eV": 0.25, "0 to 0.3 eV": 0.33, "0 to 1.5 eV": 0.53}, "shares_at_the_fermi_level_percent": {"La 5d": 29, "Al 3p": 21, "La 4f": 12, "the rest": 37}, "states_at_the_fermi_level_per_eV_per_atom_of_its_element": {"La 5d": 0.35, "La 4f": 0.15, "Zn 3d": 0.005, "Al 3p": 0.25}}, "structure": {"cell": {"a": 7.131}, "sites": [["La", "4a", 0, 0, 0], ["Mg", "4b", 0.5, 0.5, 0.5], ["Zn", "4c", 0.25, 0.25, 0.25], ["Al", "4d", 0.75, 0.75, 0.75]], "relaxed_in": "r²SCAN", "starting_structure": "a calculated one from the Alexandria database"}, "ground_state": {"method": "r²SCAN", "program": "our DFT code", "energy_above_hull_meV_per_atom": 97, "magnetic_order": "none"}, "notes_on_the_results": {"notes": ["Within 1.5 eV of the Fermi level the density of states, per eV and atom and averaged over about 0.1 eV, is highest (0.92) at the upper end of that range. Within 1.5 eV of the Fermi level it is lowest (0.24) at −0.10 eV."]}, "run_times": {"this_property": ["Our DFT code, r²SCAN single point with density of states (4 atoms, 9×9×9 k-mesh, 16×16×16 k-mesh for the density of states): 23 s on 4 vCPUs (Intel Xeon)."]}}